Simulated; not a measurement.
{"formula": "K3TlU2Se6", "space_group": "C2/m", "property": "magnetic ordering temperature, exchange couplings and magnons", "method": {"name": "r²SCAN linear response, with a classical Monte Carlo", "program": "The DFT code and UppASD 6.0.2", "known_error": "Our tests had too few crystals with such spins to give its error."}, "notes": ["These values belong to the calculated collinear order, which may well not be the real one, and another order would have others.", "The spins are turned slightly, with all the electrons free to relax, and the energy is mapped on E = −Σ J e·e over pairs of unit vectors, so a positive J favours parallel spins.", "The response is on a k-mesh of 36 points, with 252 empty bands and a smearing of 0.05 eV.", "The Curie–Weiss temperature is much rougher than an ordering temperature, and can have the wrong sign where couplings compete.", "With the same couplings, quantum spins S would have mean-field and Curie–Weiss temperatures (S + 1)/S times as large as these classical ones.", "The remaining notes are on the crystal's structure and ground state.", "A partly filled 5f shell has several states in r²SCAN, and a calculation can end in one that is up to 0.1 eV per atom above the lowest, with another gap and another ranking of the magnetic orders.", "The ground state's moments on uranium are the spins alone, without the orbital moments that spin–orbit coupling brings. The real moments on uranium, and their order, may be quite different, or they may vanish.", "r²SCAN puts the filled 5f levels of uranium too high and the empty ones too low, so the real gap may be much wider than r²SCAN's.", "r²SCAN+rVV10 can choose the wrong magnetic order, or give one to a crystal that really has none."], "caution": "Some of these results are doubtful; see the notes after them.", "values": {"curie_temperature_K": null}, "structure": {"cell": {"a": 19.234, "b": 4.317, "c": 9.143, "beta": 103.29}, "sites": [["K", "2a", 0, 0, 0], ["K", "4i", 0.3479, 0, 0.6592], ["Tl", "2c", 0, 0, 0.5], ["U", "4i", 0.3312, 0, 0.1663], ["Se", "4i", 0.1747, 0, 0.6314], ["Se", "4i", 0.177, 0, 0.0598], ["Se", "4i", 0.4746, 0, 0.2352]], "relaxed_in": "r²SCAN+rVV10", "starting_structure": "a calculated one from the Alexandria database"}, "ground_state": {"method": "r²SCAN+rVV10", "program": "dft", "energy_above_hull_meV_per_atom": 27, "magnetic_order": "ferromagnetic", "kind_of_order_is_decided_in_this_method": false}, "notes_on_the_results": {"notes": ["Because of the f moments of U, none of the figures below is given as a value.", "In this calculation it is an insulator. Its spins are U 2.00 μB, with what they induce around them. Spin–orbit coupling is left out, and the functional describes the f moments of U badly, so what follows may be far from the truth.", "The chief couplings in meV, each with the first atom's number of such neighbours: U–U +4.88 (2 at 4.32 Å), +5.31 (1 at 4.39 Å), +1.39 (1 at 4.39 Å), −0.18 (1 at 7.52 Å), −0.06 (1 at 7.52 Å), −0.11 (1 at 7.82 Å), −0.03 (2 at 8.90 Å).", "All of one atom's couplings add up to: U +16.1 meV. The model fades them out between 7 and 14 Å, and each sum is of the faded ones, though the chief couplings are given whole. Pairs that the crystal's symmetry relates have different couplings in this order, which no Heisenberg model on a rigid lattice would give. One cause may be that the order strains the cell, so that the pairs' lengths differ from those listed by up to 0.02 Å. The couplings are therefore averaged, and then add up to: U +16.1 meV.", "Cooled in UppASD, the model ends in another collinear order, 0.29 meV per spin below this order. That gain is 3.5% of the cooled state's energy. In that state the U–U pairs at 7.82 Å that are parallel in this order have a mean cosine of −1.00, and the U–U pairs at 8.93 Å that are parallel in this order have a mean cosine of −1.00. That is for the averaged couplings. With those that were calculated, a small turn lowers this order's energy.", "In a classical Monte Carlo (UppASD) the cooled state orders at 18 K, against 64 K in mean field. That state isn't the collinear order that was calculated. In one direction its order has next to no stiffness, since its layers or chains are hardly coupled or since couplings cancel, and a lone layer or chain of such spins never quite orders. So the Monte Carlo's figure is only an estimate: the temperature at which the order spreads across the finite sample that was simulated, or across one of its layers. Whether and where the real crystal orders would depend on its anisotropy and on quantum fluctuations, which are left out. The Curie–Weiss temperature is +62 K for these classical spins.", "In our tests this response put near neighbours' couplings up to about 4 meV too far in favour of the order that it started from. With couplings as weak as these, that can decide whether the order is stable, and raise its temperature and its magnons' energies and speeds.", "The remaining notes are on the crystal's structure and ground state.", "The magnetic order is undecided, since an order that lay near or below parallel spins in rougher runs has no final run on this structure.", "Relaxing the crystal in its magnetic order failed or led to another order, so its structure is not its own minimum.", "A distortion to a lower symmetry strains the crystal by up to 0.3%, which is averaged out in the structure that is given."]}, "run_times": {"this_property": ["r²SCAN single point (24 atoms, 24 k-points, spin-polarised, light settings): 30 s on 16 vCPUs (Intel Xeon).", "r²SCAN single point with exchange couplings (24 atoms, 36 k-points, spin-polarised): 47 min on 32 vCPUs (Intel Xeon).", "UppASD, classical Heisenberg Monte Carlo temperature scan with the model's ground state (4 spins and 122 couplings per cell, supercells of some thousands of spins): 30 s on 16 vCPUs (AMD EPYC).", "Together these used 25 vCPU-hours."]}}